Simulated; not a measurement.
{"formula": "Nb2CoIr5", "space_group": "Amm2", "property": "relaxed structure and formation energy", "method": {"name": "r²SCAN", "program": "dft", "known_error": "On magnetic metals in our tests, it missed measured formation enthalpies by 0.08 eV per atom and volumes by 2% on average. Its competing phases and elements may have used any of our builds. Put on one zero, their energies agreed within 0.13 meV per atom in nine of ten, but about one magnetic run in fifty ended in another state."}, "notes": ["A learned potential took the relaxation's first steps, and DFT finished it. No distortion of lower symmetry was looked for, except any that an order of spins or orbitals brings, so the crystal may be unstable against one.", "The values with spin–orbit coupling rest on a further run, with no atom moved and the spins started along c. All the others leave it out.", "The hull is built from a list of measured and predicted phases of these elements, in the same method. Most of those were relaxed by a learned potential and then loosely by DFT, which in a few left the potential's cell as it was.", "In our tests the cohesive energies of 22 transition metals missed by 0.4 eV per atom on average, and a compound carries its elements' errors in proportion.", "The states at the Fermi level are averaged over about 0.1 eV.", "A label such as Nb1 counts that element's sites, in the structure's order.", "The formation energy is relative to bcc Nb, ferromagnetic fcc Co (lower in r²SCAN than its usual form) and fcc Ir.", "Our list of phases has no other structure of this formula, so none was compared.", "r²SCAN puts the magnetic metals Cr, Fe and Co too low in energy beside many of their compounds, so one that has been made can seem unstable, most of all where that element is among its competing phases. In our tests, the formation energies of CoSb, Co₂P, Zr₂Co, HfCo₂, FeGe, FeSi and Cr₃Si lay about 0.1 to 0.2 eV per atom above measured ones, but those of Pt's alloys with Cr or Fe (CrPt₃, FePt, FePt₃ and Fe₃Pt) lay about as far below.", "r²SCAN can give a metal moments that are too large, or that the real one lacks, and can choose the wrong order."], "structure": {"cell": {"a": 4.417, "b": 5.518, "c": 9.52}, "sites": [["Nb", "2a", 0, 0, 0], ["Nb", "2b", 0.5, 0, 0.3342], ["Co", "2a", 0, 0, 0.5015], ["Ir", "2b", 0.5, 0, 0.8283], ["Ir", "4d", 0, 0.2448, 0.7484], ["Ir", "4e", 0.5, 0.242, 0.5805]], "relaxed_in": "r²SCAN", "before_relaxation": {"source": "a calculated one from the Open Quantum Materials Database", "space_group": "Amm2", "cell": {"a": 4.436, "b": 5.54, "c": 9.579}, "sites": [["Nb", "2a", 0, 0, 0], ["Nb", "2b", 0.5, 0, 0.3361], ["Co", "2a", 0, 0, 0.5041], ["Ir", "2b", 0.5, 0, 0.8296], ["Ir", "4d", 0, 0.2463, 0.7478], ["Ir", "4e", 0.5, 0.241, 0.5821]]}}, "values": {"formation_energy_eV_per_atom": -0.581, "energy_above_hull_meV_per_atom": 8, "cohesive_energy_eV_per_atom": 7.23, "band_gap_eV": 0.0, "states_at_fermi_level_per_eV_per_atom": 0.39, "unenhanced_sommerfeld_coefficient_mJ_per_K2_per_mol_of_atoms": 0.93, "density_g_per_cm3": 17.26, "volume_Å3_per_atom": 14.5, "magnetic_order": "antiferromagnetic", "kind_of_order_is_decided_in_this_method": true, "net_moment_μB_per_formula_unit": 0.0, "formation_energy_with_spin_orbit_eV_per_atom": -0.576, "band_gap_with_spin_orbit_eV": 0.0, "states_at_fermi_level_with_spin_orbit_per_eV_per_atom": 0.39, "dimensions_of_bonding": 3, "is_polar": true, "nearest_neighbours_Å": {"Ir–Ir": 2.67, "Co–Ir": 2.69, "Nb–Ir": 2.7}, "neighbours": {"Nb1": "10 Ir (4 at 2.74 and 6 at 2.75 Å) and 2 Co at 2.76 Å [anticuboctahedron]", "Nb2": "10 Ir at 2.70 to 2.80 Å and 2 Co at 2.72 Å [anticuboctahedron]", "Co": "8 Ir (4 at 2.69, 2 at 2.71 and 2 at 2.79 Å) and 4 Nb (2 at 2.72 and 2 at 2.76 Å) [anticuboctahedron]", "Ir1": "8 Ir (4 at 2.70, 2 at 2.71 and 2 at 2.79 Å) and 4 Nb (2 at 2.75 and 2 at 2.76 Å) [anticuboctahedron]", "Ir2": "6 Ir (3 at 2.70, 2 at 2.73 and 1 at 2.82 Å), 2 Co at 2.71 and 2.79 Å and 4 Nb (2 at 2.74 and 2 at 2.75 Å) [anticuboctahedron]", "Ir3": "6 Ir at 2.67 to 2.85 Å, 2 Co at 2.69 Å and 4 Nb (1 at 2.70, 2 at 2.74 and 1 at 2.80 Å) [anticuboctahedron]"}, "shortest_distances_of_other_pairs_Å": {"Nb–Nb": 3.87}, "lowest_mixture_of_other_formulas": [{"formula": "NbIr3", "space_group": "P6_3/mmc", "share_of_atoms": 0.75, "formation_energy_eV_per_atom": -0.687, "structure_is_by_analogy": true}, {"formula": "NbIr", "space_group": "Cmcm", "share_of_atoms": 0.125, "formation_energy_eV_per_atom": -0.59}, {"formula": "Co", "share_of_atoms": 0.125}], "energy_above_that_mixture_meV_per_atom": 8}, "notes_on_the_results": {"notes": ["The NbIr₃ in the mixture lies 9 meV per atom below a measured form, which is in space group Pm-3m (COD 1538111)."]}, "run_times": {"relaxation_and_ground_state": ["The learned potential PET-OMat, first guess at the structure, which DFT may not use (8 atoms): 10 s on 4 vCPUs (AMD EPYC).", "r²SCAN single point, 4 runs (8 atoms): from 21 s (80 k-points, spin-polarised) to 53 s (384 k-points, spin-polarised, light settings) on 4 vCPUs, summing to 2.2 min.", "r²SCAN single point, 7 runs (spin-polarised): from 16 s (16 atoms, 180 k-points, light settings) to 38 s (16 atoms, 378 k-points) on 16 vCPUs (AMD EPYC), summing to 2.9 min.", "r²SCAN relaxation, 4 runs (spin-polarised): from 21 s (8 atoms, 336 k-points, 5 steps) to 40 s (8 atoms, 756 k-points, 3 steps) on 16 vCPUs (AMD EPYC), summing to 2.1 min.", "r²SCAN single point with band energies (16 atoms, 378 k-points, bands at 192 k-points, spin-polarised): 62 s on 16 vCPUs (AMD EPYC).", "r²SCAN single point with density of states (16 atoms, 96 k-points, 768-point k-mesh for the density of states, spin-polarised): 39 s on 16 vCPUs (AMD EPYC).", "r²SCAN+SOC single point with density of states (16 atoms, 96 k-points, 768-point k-mesh for the density of states): 93 s on 16 vCPUs (AMD EPYC).", "Together these used 2.4 vCPU-hours."]}}